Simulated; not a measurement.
{"series": "on bare TiN(100): MCl₄ dissociates at its bond to Cl", "what_changes": "the central atom M", "about": "These values are gathered from the members' own records, and the series may have further members that aren't given here. A pair of members is compared in the methods that have both. The methods disagree on it if two put it in opposite orders, each by more than any stated margin, and it's otherwise too close to tell if one is within that margin. Signs are counted likewise. A percentage is null where the mean size is within the margin. Agreement between methods doesn't show that they're right.", "quantities": [{"quantity": "the barrier from the lowest earlier minimum on the surface to the saddle, in eV", "methods_and_checks": ["Plane-wave PAW DFT on slabs in the DFT code, with no zero-point terms. A learned potential proposed the structures, r²SCAN+rVV10 converged them, and any other method is a single point on those. This sort of step missed our check against measurements. Against 10 barriers from the gas to the dissociation of H₂, CH₄ and NH₃ on elemental metals, derived from experiments, r²SCAN+rVV10 was off by 0.34 eV on average (55% of their mean size), and too low in 9. Of 24 differences over 0.3 eV between those cases, r²SCAN+rVV10 had the right sign in 24, and was off by 0.26 eV (35%) on average. Most of the references are for a rigid face, where ours relaxes. That of H₂ on Ru is on the way in from the gas, where ours is a later saddle. No precursor was checked. RPBE has no dispersion term, so can put a state that dispersion binds, as it does a large adsorbed molecule, far too high. The methods' agreement is therefore also counted without it."], "members": [{"member": "Hf", "note": "Its own record lists a doubt. The program warned of one of its states in rev-vdW-DF2 and RPBE.", "r²SCAN+rVV10": 1.63, "rev-vdW-DF2": 1.52, "RPBE": 1.42}, {"member": "Si", "r²SCAN+rVV10": 0.25, "rev-vdW-DF2": 0.14, "RPBE": 0.14}, {"member": "Ti", "note": "Its own record lists a doubt.", "r²SCAN+rVV10": 1.26, "rev-vdW-DF2": 1.22, "RPBE": 1.14}, {"member": "Zr", "note": "The program warned of one of its states in RPBE.", "r²SCAN+rVV10": 1.49, "rev-vdW-DF2": 1.42, "RPBE": 1.33}], "agreement": {"margin": 0.03, "all methods but RPBE": {"on_each_member's_sign": {"agree": 4, "disagree": 0}, "on_each_pair's_order": {"agree": 6, "disagree": 0}}, "all methods": {"on_each_member's_sign": {"agree": 4, "disagree": 0}, "on_each_pair's_order": {"agree": 6, "disagree": 0}}, "rev-vdW-DF2 against r²SCAN+rVV10": {"on_each_member's_sign": {"agree": 4, "disagree": 0}, "on_each_pair's_order": {"agree": 6, "disagree": 0}, "mean_difference": -0.0825, "mean_absolute_difference_as_percent_of_the_mean_size": 7.1, "mean_absolute_difference_in_changes_between_members_as_percent_of_their_mean_size": 5.7}, "RPBE against r²SCAN+rVV10": {"on_each_member's_sign": {"agree": 4, "disagree": 0}, "on_each_pair's_order": {"agree": 6, "disagree": 0}, "mean_difference": -0.15, "mean_absolute_difference_as_percent_of_the_mean_size": 13.0, "mean_absolute_difference_in_changes_between_members_as_percent_of_their_mean_size": 7.8}}}, {"quantity": "the largest rise on the whole way from the reactants to the products, any desorption included, in eV", "methods_and_checks": ["Plane-wave PAW DFT on slabs in the DFT code, with no zero-point terms. A learned potential proposed the structures, r²SCAN+rVV10 converged them, and any other method is a single point on those. This sort of step missed our check against measurements. Against 10 barriers from the gas to the dissociation of H₂, CH₄ and NH₃ on elemental metals, derived from experiments, r²SCAN+rVV10 was off by 0.34 eV on average (55% of their mean size), and too low in 9. Of 24 differences over 0.3 eV between those cases, r²SCAN+rVV10 had the right sign in 24, and was off by 0.26 eV (35%) on average. Most of the references are for a rigid face, where ours relaxes. That of H₂ on Ru is on the way in from the gas, where ours is a later saddle. No precursor was checked. RPBE has no dispersion term, so can put a state that dispersion binds, as it does a large adsorbed molecule, far too high. The methods' agreement is therefore also counted without it."], "members": [{"member": "Hf", "note": "Its own record lists a doubt. The program warned of one of its states in rev-vdW-DF2 and RPBE.", "r²SCAN+rVV10": 1.63, "rev-vdW-DF2": 1.52, "RPBE": 1.42}, {"member": "Si", "r²SCAN+rVV10": 0.25, "rev-vdW-DF2": 0.14, "RPBE": 0.14}, {"member": "Ti", "note": "Its own record lists a doubt.", "r²SCAN+rVV10": 1.26, "rev-vdW-DF2": 1.22, "RPBE": 1.14}, {"member": "Zr", "note": "The program warned of one of its states in RPBE.", "r²SCAN+rVV10": 1.49, "rev-vdW-DF2": 1.42, "RPBE": 1.33}], "agreement": {"margin": 0.03, "all methods but RPBE": {"on_each_member's_sign": {"agree": 4, "disagree": 0}, "on_each_pair's_order": {"agree": 6, "disagree": 0}}, "all methods": {"on_each_member's_sign": {"agree": 4, "disagree": 0}, "on_each_pair's_order": {"agree": 6, "disagree": 0}}, "rev-vdW-DF2 against r²SCAN+rVV10": {"on_each_member's_sign": {"agree": 4, "disagree": 0}, "on_each_pair's_order": {"agree": 6, "disagree": 0}, "mean_difference": -0.0825, "mean_absolute_difference_as_percent_of_the_mean_size": 7.1, "mean_absolute_difference_in_changes_between_members_as_percent_of_their_mean_size": 5.7}, "RPBE against r²SCAN+rVV10": {"on_each_member's_sign": {"agree": 4, "disagree": 0}, "on_each_pair's_order": {"agree": 6, "disagree": 0}, "mean_difference": -0.15, "mean_absolute_difference_as_percent_of_the_mean_size": 13.0, "mean_absolute_difference_in_changes_between_members_as_percent_of_their_mean_size": 7.8}}}, {"quantity": "the saddle's energy from the gas, in eV", "methods_and_checks": ["Plane-wave PAW DFT on slabs in the DFT code, with no zero-point terms. A learned potential proposed the structures, r²SCAN+rVV10 converged them, and any other method is a single point on those. This sort of step missed our check against measurements. Against 10 barriers from the gas to the dissociation of H₂, CH₄ and NH₃ on elemental metals, derived from experiments, r²SCAN+rVV10 was off by 0.34 eV on average (55% of their mean size), and too low in 9. Of 24 differences over 0.3 eV between those cases, r²SCAN+rVV10 had the right sign in 24, and was off by 0.26 eV (35%) on average. Most of the references are for a rigid face, where ours relaxes. That of H₂ on Ru is on the way in from the gas, where ours is a later saddle. No precursor was checked. RPBE has no dispersion term, so can put a state that dispersion binds, as it does a large adsorbed molecule, far too high. The methods' agreement is therefore also counted without it."], "members": [{"member": "Hf", "note": "Its own record lists a doubt. The program warned of one of its states in rev-vdW-DF2 and RPBE.", "r²SCAN+rVV10": -2.05, "rev-vdW-DF2": -1.68, "RPBE": 0.06}, {"member": "Si", "r²SCAN+rVV10": -1.93, "rev-vdW-DF2": -1.77, "RPBE": -0.1}, {"member": "Ti", "note": "Its own record lists a doubt.", "r²SCAN+rVV10": -3.13, "rev-vdW-DF2": -2.62, "RPBE": -0.94}, {"member": "Zr", "note": "The program warned of one of its states in RPBE.", "r²SCAN+rVV10": -2.37, "rev-vdW-DF2": -1.97, "RPBE": -0.21}], "agreement": {"margin": 0.03, "all methods but RPBE": {"on_each_member's_sign": {"agree": 4, "disagree": 0}, "on_each_pair's_order": {"agree": 5, "disagree": 1}}, "all methods": {"on_each_member's_sign": {"agree": 3, "disagree": 1}, "on_each_pair's_order": {"agree": 5, "disagree": 1}}, "rev-vdW-DF2 against r²SCAN+rVV10": {"on_each_member's_sign": {"agree": 4, "disagree": 0}, "on_each_pair's_order": {"agree": 5, "disagree": 1}, "mean_difference": 0.36, "mean_absolute_difference_as_percent_of_the_mean_size": 15.2, "mean_absolute_difference_in_changes_between_members_as_percent_of_their_mean_size": 27.6}, "RPBE against r²SCAN+rVV10": {"on_each_member's_sign": {"agree": 3, "disagree": 1}, "on_each_pair's_order": {"agree": 5, "disagree": 1}, "mean_difference": 2.07, "mean_absolute_difference_as_percent_of_the_mean_size": 87.4, "mean_absolute_difference_in_changes_between_members_as_percent_of_their_mean_size": 28.8}}}, {"quantity": "the adsorption energy, in eV", "methods_and_checks": ["Plane-wave PAW DFT on slabs in the DFT code, with no zero-point terms. A learned potential proposed the structures, r²SCAN+rVV10 converged them, and any other method is a single point on those. This sort of step missed our check against measurements. Against 10 barriers from the gas to the dissociation of H₂, CH₄ and NH₃ on elemental metals, derived from experiments, r²SCAN+rVV10 was off by 0.34 eV on average (55% of their mean size), and too low in 9. Of 24 differences over 0.3 eV between those cases, r²SCAN+rVV10 had the right sign in 24, and was off by 0.26 eV (35%) on average. Most of the references are for a rigid face, where ours relaxes. That of H₂ on Ru is on the way in from the gas, where ours is a later saddle. No precursor was checked. RPBE has no dispersion term, so can put a state that dispersion binds, as it does a large adsorbed molecule, far too high. The methods' agreement is therefore also counted without it."], "members": [{"member": "Hf", "note": "Its own record lists a doubt. The program warned of one of its states in RPBE.", "r²SCAN+rVV10": -3.68, "rev-vdW-DF2": -3.2, "RPBE": -1.36}, {"member": "Si", "r²SCAN+rVV10": -2.17, "rev-vdW-DF2": -1.91, "RPBE": -0.25}, {"member": "Ti", "note": "Its own record lists a doubt.", "r²SCAN+rVV10": -4.39, "rev-vdW-DF2": -3.84, "RPBE": -2.08}, {"member": "Zr", "note": "The program warned of one of its states in RPBE.", "r²SCAN+rVV10": -3.87, "rev-vdW-DF2": -3.38, "RPBE": -1.54}], "agreement": {"margin": 0.03, "all methods but RPBE": {"on_each_member's_sign": {"agree": 4, "disagree": 0}, "on_each_pair's_order": {"agree": 6, "disagree": 0}}, "all methods": {"on_each_member's_sign": {"agree": 4, "disagree": 0}, "on_each_pair's_order": {"agree": 6, "disagree": 0}}, "rev-vdW-DF2 against r²SCAN+rVV10": {"on_each_member's_sign": {"agree": 4, "disagree": 0}, "on_each_pair's_order": {"agree": 6, "disagree": 0}, "mean_difference": 0.445, "mean_absolute_difference_as_percent_of_the_mean_size": 12.6, "mean_absolute_difference_in_changes_between_members_as_percent_of_their_mean_size": 12.8}, "RPBE against r²SCAN+rVV10": {"on_each_member's_sign": {"agree": 4, "disagree": 0}, "on_each_pair's_order": {"agree": 6, "disagree": 0}, "mean_difference": 2.22, "mean_absolute_difference_as_percent_of_the_mean_size": 62.9, "mean_absolute_difference_in_changes_between_members_as_percent_of_their_mean_size": 18.1}}}, {"quantity": "the reaction energy, in eV", "methods_and_checks": ["Plane-wave PAW DFT on slabs in the DFT code, with no zero-point terms. A learned potential proposed the structures, r²SCAN+rVV10 converged them, and any other method is a single point on those. This sort of step missed our check against measurements. Against 10 barriers from the gas to the dissociation of H₂, CH₄ and NH₃ on elemental metals, derived from experiments, r²SCAN+rVV10 was off by 0.34 eV on average (55% of their mean size), and too low in 9. Of 24 differences over 0.3 eV between those cases, r²SCAN+rVV10 had the right sign in 24, and was off by 0.26 eV (35%) on average. Most of the references are for a rigid face, where ours relaxes. That of H₂ on Ru is on the way in from the gas, where ours is a later saddle. No precursor was checked. RPBE has no dispersion term, so can put a state that dispersion binds, as it does a large adsorbed molecule, far too high. The methods' agreement is therefore also counted without it."], "members": [{"member": "Hf", "note": "Its own record lists a doubt. The program warned of one of its states in rev-vdW-DF2 and RPBE.", "r²SCAN+rVV10": -2.15, "rev-vdW-DF2": -1.76, "RPBE": -0.08}, {"member": "Si", "r²SCAN+rVV10": -2.69, "rev-vdW-DF2": -2.38, "RPBE": -1.24}, {"member": "Ti", "note": "Its own record lists a doubt.", "r²SCAN+rVV10": -3.33, "rev-vdW-DF2": -2.78, "RPBE": -1.19}, {"member": "Zr", "note": "The program warned of one of its states in RPBE.", "r²SCAN+rVV10": -2.44, "rev-vdW-DF2": -2.03, "RPBE": -0.32}], "agreement": {"margin": 0.03, "all methods but RPBE": {"on_each_member's_sign": {"agree": 4, "disagree": 0}, "on_each_pair's_order": {"agree": 6, "disagree": 0}}, "all methods": {"on_each_member's_sign": {"agree": 4, "disagree": 0}, "on_each_pair's_order": {"agree": 5, "disagree": 1}}, "rev-vdW-DF2 against r²SCAN+rVV10": {"on_each_member's_sign": {"agree": 4, "disagree": 0}, "on_each_pair's_order": {"agree": 6, "disagree": 0}, "mean_difference": 0.415, "mean_absolute_difference_as_percent_of_the_mean_size": 15.6, "mean_absolute_difference_in_changes_between_members_as_percent_of_their_mean_size": 19.5}, "RPBE against r²SCAN+rVV10": {"on_each_member's_sign": {"agree": 4, "disagree": 0}, "on_each_pair's_order": {"agree": 5, "disagree": 1}, "mean_difference": 1.95, "mean_absolute_difference_as_percent_of_the_mean_size": 73.3, "mean_absolute_difference_in_changes_between_members_as_percent_of_their_mean_size": 55.9}}}]}